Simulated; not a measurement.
{"formula": "K2Sc2Bi2S", "space_group": "I4/mmm", "property": "band gap", "method": {"name": "HSE06, without phonons or spin–orbit coupling, but for the values that name the coupling", "program": "dft", "known_error": "In our tests HSE06 closed several narrow gaps, of up to 0.3 eV, and an optical one of 0.75 eV. A zero can also be false where the real crystal has a lower symmetry."}, "notes": ["The calculation keeps the crystal's symmetry, so it could miss a gap that needs orbitals or charges to order, or atoms to pair."], "structure": {"cell": {"a": 4.932, "c": 17.803}, "sites": [["K", "4e", 0, 0, 0.1794], ["Sc", "4c", 0, 0.5, 0], ["Bi", "4e", 0, 0, 0.3883], ["S", "2a", 0, 0, 0]], "relaxed_in": "r²SCAN+rVV10", "starting_structure": "a calculated one from the Alexandria database"}, "values": {"band_gap_eV": 0.0, "band_gap_with_spin_orbit_eV": 0.0}, "ground_state": {"method": "r²SCAN+rVV10", "program": "dft", "energy_above_hull_meV_per_atom": 0, "band_gap_eV": 0.0, "band_gap_with_spin_orbit_eV": 0.0, "magnetic_order": "none"}, "notes_on_the_results": {"notes": ["The valence and conduction bands overlap, by at least 0.37 eV.", "When HSE06 is made self-consistent with spin–orbit coupling, any gap is still under 0.05 eV.", "The remaining notes are on the crystal's structure and ground state.", "Spin–orbit coupling takes the ground state's density of states at the Fermi level from 0.18 to 0.08 per eV per atom."]}, "run_times": {"this_property": ["HSE06 single point with band energies (7 atoms, 64 k-points, bands at 5 k-points): 14 s on 16 vCPUs (AMD EPYC).", "HSE06+SOC single point with band energies (7 atoms, 64 k-points, bands at 2 k-points): 2.0 min on 16 vCPUs (AMD EPYC).", "Together these used 37 vCPU-minutes."]}}